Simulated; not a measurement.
{"formula": "La2Ag3Ga4Al", "space_group": "P-4m2", "property": "plasma frequency and Fermi velocity", "method": {"name": "r²SCAN", "program": "The DFT code and BoltzTraP2 26.3.1", "known_error": "In our tests on 28 metals, its plasma frequencies missed the measured ones by 13% in the median and were mostly too high, most of all in the magnets Fe and FeSn, at 1.7 and 2.6 times the measured."}, "notes": ["BoltzTraP2 interpolated the bands from 252 irreducible k-points. The sums over the Fermi surface are at 300 K, without spin–orbit coupling. The plasma frequency is Drude's, unscreened. All electrons are taken to have one mean free path λ, which isn't calculated. Correlations that make electrons heavier are left out."], "values": {"plasma_frequency_eV": 4.61, "rms_fermi_velocity_1e5_m_per_s": 6.58, "resistivity_times_mean_free_path_1e-16_ohm_m2": 16.3, "lowest_plasma_frequency_eV": 3.53, "highest_plasma_frequency_eV": 5.06, "resistivity_times_mean_free_path_along_best_axis_1e-16_ohm_m2": 13.6, "resistivity_times_mean_free_path_along_worst_axis_1e-16_ohm_m2": 27.6}, "structure": {"cell": {"a": 4.359, "c": 11.012}, "sites": [["La", "2g", 0, 0.5, 0.25], ["Ag", "1a", 0, 0, 0], ["Ag", "2g", 0, 0.5, 0.6324], ["Ga", "1c", 0.5, 0.5, 0.5], ["Ga", "1d", 0, 0, 0.5], ["Ga", "2g", 0, 0.5, 0.8637], ["Al", "1b", 0.5, 0.5, 0]], "relaxed_in": "r²SCAN", "starting_structure": "a calculated one from the Alexandria database"}, "ground_state": {"method": "r²SCAN", "program": "dft", "energy_above_hull_meV_per_atom": 51, "magnetic_order": "none"}, "notes_on_the_results": {"notes": ["The plasma frequency is 5.06 eV in the ab plane and 3.53 along c, with a root mean square of 4.61. On their own k-mesh, these sums have 0.39 states per eV and atom at the Fermi level.", "The resistivity times λ is 13.6 × 10⁻¹⁶ Ω m² in the ab plane and 27.6 along c, with a harmonic mean of 16.3."]}, "run_times": {"this_property": ["r²SCAN single point with band energies (10 atoms, 256 k-points, bands at 50 k-points): 27 s on 4 vCPUs (AMD EPYC).", "r²SCAN single point with band energies, 4 runs (10 atoms, 256 k-points): from 11 s (bands at 105 k-points) to 37 s (bands at 320 k-points) on 16 vCPUs (AMD EPYC), summing to 95 s.", "BoltzTraP2, band interpolation and Boltzmann transport, 3 runs (10 atoms, 5 bands): from 5 s (50 irreducible k-points) to 6 s (252 irreducible k-points) on 4 vCPUs (Intel Xeon), summing to 16 s.", "Together these used 28 vCPU-minutes."]}}